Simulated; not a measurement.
{"formula": "TiAlGe", "space_group": "Cmcm", "property": "orbital make-up of the electronic states", "method": {"name": "r²SCAN, with Löwdin's projections of the states", "program": "our DFT code", "known_error": "In our tests on 61 crystals, our DFT code and VASP agreed within 0.05 eV on a centre and 1 point on a share nine times in ten, but another choice of orbitals often changes a share by 10 to 60% of itself, and typically moves a centre by 0.1 eV, or by 0.3 for an early metal's d and 0.7 for a metal's p."}, "notes": ["Our DFT code projects the states on free atoms' orbitals, made orthogonal by Löwdin's method, and our own script averages over energy, so counts and shares are approximate.", "A shell's centre is the mean energy of the middle 80% of its filled states, over all its element's atoms, and its marks are the means around their 10% and 90% points. Its count includes its share of the bonds, so a formally empty shell has one too.", "Energies are from the Fermi level, and states are counted down to −17 eV. A shell may have gaps between its marks, so its centre is a mean and needn't be a level. Weight in a distant band can pull a mark far out, and the centre too.", "Densities of states are of both spins, and are converged to about 5%, except beside narrow peaks and in dips. Those at the Fermi level are averaged over about 0.1 eV, so beside a steep edge they take in its tail.", "The rest of the states lies in shells that aren't named, such as most elements' outer s, or in no orbital, as between the atoms. Most metals' empty p shells aren't projected on, so their neighbours' counts and shares take in part of that weight."], "structure": {"cell": {"a": 3.762, "b": 13.455, "c": 3.722}, "sites": [["Ti", "4c", 0, 0.0888, 0.25], ["Al", "4c", 0, 0.7508, 0.25], ["Ge", "4c", 0, 0.4248, 0.25]], "relaxed_in": "r²SCAN", "starting_structure": "a calculated one, made by putting other elements into a structure from the Materials Project or the Crystallography Open Database and relaxing it with the learned potential PET-OMat"}, "values": {"filled_shells": {"Ti 3d": {"electrons_per_atom": 3.1, "centre_eV": -1.88, "lower_mark_eV": -5.4, "upper_mark_eV": -0.3}, "Al 3p": {"electrons_per_atom": 2.2, "centre_eV": -3.95, "lower_mark_eV": -9.3, "upper_mark_eV": -1.0}, "Ge 4s": {"electrons_per_atom": 1.4, "centre_eV": -8.94, "lower_mark_eV": -11.6, "upper_mark_eV": -3.7}, "Ge 4p": {"electrons_per_atom": 2.8, "centre_eV": -3.81, "lower_mark_eV": -7.9, "upper_mark_eV": -1.5}}, "states_at_the_fermi_level_per_eV_per_atom": 0.39, "mean_states_per_eV_per_atom_in_ranges_from_the_fermi_level": {"−1.5 to 0 eV": 0.51, "−0.3 to 0 eV": 0.43, "0 to 0.3 eV": 0.42, "0 to 1.5 eV": 0.53}, "shares_at_the_fermi_level_percent": {"Ti 3d": 69, "Al 3p": 15, "Ge 4p": 6, "Ge 4s": 3, "the rest": 7}, "states_at_the_fermi_level_per_eV_per_atom_of_its_element": {"Ti 3d": 0.81, "Al 3p": 0.18, "Ge 4s": 0.035, "Ge 4p": 0.071}}, "ground_state": {"method": "r²SCAN", "program": "our DFT code", "energy_above_hull_meV_per_atom": 46, "magnetic_order": "none"}, "notes_on_the_results": {"notes": ["Within 1.5 eV of the Fermi level the density of states, per eV and atom and averaged over about 0.1 eV, is highest (0.88) at the upper end of that range. Within 1.5 eV of the Fermi level it is lowest (0.39) at −0.65 eV."]}, "run_times": {"this_property": ["Our DFT code, r²SCAN single point with density of states (6 atoms, 10×10×10 k-mesh, 18×18×18 k-mesh for the density of states): 15 s on 16 vCPUs (AMD EPYC)."]}}